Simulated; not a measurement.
{"formula": "IrPt3", "space_group": "P4/nmm", "property": "plasma frequency and Fermi velocity", "method": {"name": "r²SCAN", "program": "The DFT code and BoltzTraP2 26.3.1", "known_error": "In our tests on 28 metals, its plasma frequencies missed the measured ones by 13% in the median and were mostly too high, most of all in the magnets Fe and FeSn, at 1.7 and 2.6 times the measured."}, "notes": ["BoltzTraP2 interpolated the bands from 7350 irreducible k-points. The sums over the Fermi surface are at 300 K, without spin–orbit coupling. The plasma frequency is Drude's, unscreened. All electrons are taken to have one mean free path λ, which isn't calculated. Correlations that make electrons heavier are left out."], "caution": "The crystal's structure or ground state is in some doubt; see the notes after the results.", "values": {"plasma_frequency_eV": 6.75, "rms_fermi_velocity_1e5_m_per_s": 4.26, "resistivity_times_mean_free_path_1e-16_ohm_m2": 5.23, "lowest_plasma_frequency_eV": 5.8, "highest_plasma_frequency_eV": 7.18, "resistivity_times_mean_free_path_along_best_axis_1e-16_ohm_m2": 4.59, "resistivity_times_mean_free_path_along_worst_axis_1e-16_ohm_m2": 7.27}, "structure": {"origin_choice": 2, "cell": {"a": 2.757, "c": 15.803}, "sites": [["Ir", "2c", 0.25, 0.25, 0.0573], ["Pt", "2c", 0.25, 0.25, 0.3098], ["Pt", "2c", 0.25, 0.25, 0.5631], ["Pt", "2c", 0.25, 0.25, 0.8188]], "relaxed_in": "r²SCAN", "starting_structure": "a calculated one from the Alexandria database"}, "ground_state": {"method": "r²SCAN", "program": "dft", "energy_above_hull_meV_per_atom": 10, "magnetic_order": "none"}, "notes_on_the_results": {"notes": ["The plasma frequency is 7.18 eV in the ab plane and 5.80 along c, with a root mean square of 6.75. On their own k-mesh, these sums have 1.44 states per eV and atom at the Fermi level.", "The resistivity times λ is 4.59 × 10⁻¹⁶ Ω m² in the ab plane and 7.27 along c, with a harmonic mean of 5.23.", "The remaining notes are on the crystal's structure and ground state.", "Learned potentials relaxed some other structures of this formula and put them higher, and DFT didn't calculate them, so one may still be lower."]}, "run_times": {"this_property": ["r²SCAN single point with band energies, 2 runs (8 atoms, 392 k-points): 15 s (bands at 77 k-points) and 21 s (bands at 180 k-points) on 4 vCPUs (AMD EPYC).", "r²SCAN single point with band energies, 19 runs (8 atoms, 392 k-points): from 11 s (bands at 320 k-points) to 24 s (bands at 918 k-points) on 16 vCPUs (AMD EPYC), summing to 5.2 min.", "BoltzTraP2, band interpolation and Boltzmann transport, 5 runs (8 atoms, 19 bands): from 9 s (180 irreducible k-points) to 70 s (2,686 irreducible k-points) on 4 vCPUs (AMD EPYC), summing to 2.0 min.", "BoltzTraP2, band interpolation and Boltzmann transport (8 atoms, 19 bands, 7,350 irreducible k-points): 7.9 min on 32 vCPUs (AMD EPYC).", "Together these used 5.8 vCPU-hours."]}}